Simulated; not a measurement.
{"formula": "Fr2PuI6", "space_group": "Fm-3m", "property": "orbital make-up of the electronic states", "method": {"name": "r²SCAN+U (U = 1 eV on Pu), with Löwdin's projections of the states", "program": "dft", "known_error": "We haven't tested it with a U on an f shell, and without a U another choice of orbitals often changes a share by 10 to 60% of itself, and typically moves a centre by 0.1 eV, or by 0.3 for an early metal's d and 0.7 for a metal's p."}, "notes": ["The DFT code projects the states on free atoms' orbitals, made orthogonal by Löwdin's method, and our own script averages over energy, so counts and shares are approximate.", "A shell's centre is the mean energy of the middle 80% of its filled states, over all its element's atoms, and its marks are the means around their 10% and 90% points. Its count includes its share of the bonds, so a formally empty shell has one too.", "Energies are from the valence-band top, and states are counted down to −12 eV, or −17 for Pu 6d and I 5p. A shell may have gaps between its marks, so its centre is a mean and needn't be a level. Weight in a distant band can pull a mark far out, and the centre too.", "The U lowers the filled states of the shell that it acts on and raises the empty ones, so these figures depend on its size.", "In reality the 5f states of Pu are much changed by spin–orbit coupling and by correlation, which are left out, so their figures are only a rough guide.", "The shares of the highest filled and the lowest empty state are means over any states that are degenerate with them. Those within 0.3 eV can differ, since a flatter band nearby can outweigh that state.", "The rest of the states lies in shells that aren't named, such as most elements' outer s, or in no orbital, as between the atoms. Most metals' empty p shells aren't projected on, so their neighbours' counts and shares take in part of that weight.", "The d shell of Pu is wide enough to take in part of the neighbours' states, so its weight in the filled states can be too high.", "These states are calculated without spin–orbit coupling, which would split I 5p.", "The remaining notes are on the crystal's structure and ground state.", "Nearly all the compounds of Fr from which the hull is built are copies of like elements' compounds, so a missing competing phase is likelier than usual.", "r²SCAN+U can choose the wrong magnetic order, or give one to a crystal that really has none."], "caution": "The crystal's structure or ground state is in some doubt; see the notes after the results.", "structure": {"cell": {"a": 12.089}, "sites": [["Fr", "8c", 0.25, 0.25, 0.25], ["Pu", "4a", 0, 0, 0], ["I", "24e", 0.2484, 0, 0]], "relaxed_in": "r²SCAN+U (U = 1 eV on Pu)", "starting_structure": "a guess, made by putting other elements into another crystal's structure, with its cell estimated from like compounds, by learned potentials and a fit to DFT's volumes"}, "values": {"filled_shells": {"Pu 6d": {"electrons_per_atom": 2.5, "centre_eV": null, "lower_mark_eV": null, "upper_mark_eV": -1.3}, "Pu 5f": {"electrons_per_atom": 5.0, "centre_eV": -1.9, "lower_mark_eV": -2.4, "upper_mark_eV": -0.5}, "I 5p": {"electrons_per_atom": 5.3, "centre_eV": -1.15, "lower_mark_eV": -2.2, "upper_mark_eV": -0.3}}, "shares_within_0.3_eV_of_the_valence_band_top_percent": {"I 5p": 93, "Pu 5f": 6, "the rest": 1}, "shares_within_0.3_eV_of_the_conduction_band_bottom_percent": {"Pu 5f": 75, "I 5p": 24, "the rest": 1}, "shares_of_the_highest_filled_state_percent": {"I 5p": 100}, "shares_of_the_lowest_empty_state_percent": {"Pu 5f": 92, "I 5p": 7, "the rest": 1}}, "ground_state": {"method": "r²SCAN+U", "program": "dft", "energy_above_hull_meV_per_atom": 0, "magnetic_order": "antiferromagnetic"}, "notes_on_the_results": {"notes": ["Part of Pu 6d lies far down, among the s bands, which pull its lower mark down to −11.4 eV, and can pull its centre too, which comes out at −3.31 eV, so neither is given as a value.", "The remaining notes are on the crystal's structure and ground state.", "The ground state's moments on plutonium are the spins alone, without the orbital moments that spin–orbit coupling brings. The real moments on plutonium, and their order, may be quite different, or they may vanish.", "An order of the f orbitals strains the crystal by up to 1.3% and shifts atoms by up to 0.02 Å, which is averaged out in the structure that is given.", "The electrons with a U may settle in several states, and this is the lowest that a search found in this cell. An order of f orbitals can distort a crystal far more here than it really does.", "The ground state's band edges weren't searched for again with spin–orbit coupling, so its gap with that may be too wide."]}, "run_times": {"this_property": ["r²SCAN+U single point with density of states (18 atoms, 48 k-points, 256-point k-mesh for the density of states, spin-polarised): 3.9 min on 16 vCPUs (Intel Xeon)."]}}